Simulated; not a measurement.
{"material": "amorphous Si₇₇B₁₂Zr₁₁ oxide", "nominal_atomic_percent": {"B": 4.08, "O": 65.99, "Si": 26.19, "Zr": 3.74}, "how_its_cells_were_made": "The learned potential PET-MAD-S 1.6 cooled 6 melts of about 100 atoms (starting temperature 4100 to 4500 K) at 110 to 120 K/ps, with its pressure corrected to DFT's, to 45% of their starting temperature, and then to 300 K in a few ps. VASP, in r²SCAN+rVV10 without spin, then relaxed each glass's atoms and volume at 0 K. Springs kept the hot anions from pairing. So fast a quench leaves more disorder than a real glass has, and the composition may really crystallise or unmix.", "cell": "Number 3 of 6. One cell's values scatter about the glass's.", "atoms_in_the_cell": {"B": 4, "O": 64, "Si": 26, "Zr": 3}, "structure": {"method": "A learned potential's quench, last relaxed in r²SCAN+rVV10 by our DFT code.", "cubic_cell_side_angstrom": 11.346, "positions_angstrom": {"B": [[6.42, 4.7, 3.17], [11.24, 11.32, 10.83], [9.89, 4.76, 1.41], [8.4, 3.09, 0.28]], "O": [[7.05, 0.12, 5.29], [2.07, 9.83, 5.93], [2.85, 8.77, 10.21], [7.58, 2.45, 1.13], [0.34, 5.32, 7.17], [2.1, 2.12, 8.99], [3.69, 0.71, 1.09], [8.43, 8.08, 5.6], [0.04, 1.26, 10.35], [0.98, 7.19, 11.3], [9.69, 8.81, 0.89], [10.29, 10.51, 10.26], [6.06, 9.13, 4.29], [6.05, 6.92, 6.31], [6.88, 3.14, 8.72], [4.77, 7.65, 8.87], [5.62, 6.46, 11.08], [10.52, 3.97, 2.3], [6.53, 9.42, 6.84], [5.24, 9.94, 10.06], [8.66, 2.55, 10.41], [10.5, 7.65, 7.4], [10.98, 8.66, 4.81], [11.25, 3.58, 9.14], [0.99, 7.5, 2.64], [8.33, 1.28, 3.32], [9.82, 3.43, 6.93], [9.69, 7.92, 9.86], [9.57, 5.55, 8.64], [6.22, 5.59, 4.17], [3.14, 6.15, 10.25], [8.96, 4.34, 0.56], [1.37, 7.26, 8.66], [11.25, 1.39, 7.68], [8.67, 1.33, 8.06], [1.53, 7.06, 5.96], [6.21, 5.1, 1.87], [6.86, 3.46, 3.47], [0.65, 10.93, 0.52], [4.55, 10.78, 5.67], [1.31, 5.04, 1.48], [3.66, 9.97, 8.0], [6.29, 11.1, 0.73], [5.73, 1.26, 2.68], [4.47, 2.62, 7.96], [1.23, 4.33, 4.0], [1.66, 10.56, 3.22], [2.3, 3.43, 6.71], [5.48, 7.69, 2.11], [9.1, 7.72, 3.21], [3.94, 5.48, 5.45], [4.59, 10.14, 2.46], [1.28, 2.38, 2.18], [3.52, 8.22, 3.87], [5.09, 5.03, 8.9], [10.29, 6.2, 1.37], [9.03, 10.23, 4.13], [7.89, 7.5, 8.05], [2.81, 0.86, 6.84], [9.54, 1.07, 5.62], [6.0, 4.3, 6.54], [7.79, 6.98, 1.03], [6.81, 0.68, 9.71], [7.83, 9.69, 10.5]], "Si": [[5.06, 0.13, 1.71], [9.43, 8.69, 4.48], [9.16, 7.5, 1.65], [7.12, 2.09, 2.64], [8.5, 0.32, 4.61], [4.14, 9.11, 9.25], [0.81, 3.87, 2.51], [7.74, 1.9, 9.24], [5.54, 5.56, 5.63], [2.94, 2.25, 7.6], [9.37, 9.26, 10.7], [9.39, 7.16, 8.49], [9.81, 1.79, 7.02], [2.06, 7.35, 10.12], [4.7, 6.3, 9.78], [0.61, 6.99, 7.28], [6.22, 6.59, 1.22], [6.03, 10.22, 5.5], [5.59, 3.78, 8.01], [10.54, 4.44, 7.98], [3.23, 10.67, 6.6], [0.49, 2.06, 9.05], [4.87, 8.74, 3.21], [0.74, 6.56, 1.42], [7.22, 7.97, 6.66], [6.56, 10.68, 10.56]], "Zr": [[2.06, 5.03, 5.62], [1.84, 0.48, 1.8], [1.59, 8.84, 4.25]]}}, "density": {"method": "The volume that VASP's r²SCAN+rVV10 gave after the learned potential's quench.", "known_error": "It was 4% from the measured density (root mean square) in 45 oxide glasses and dense films.", "g_per_cm3": 2.35}, "thermal_conductivity": {"method": "Calculated by the harmonic theory of Allen and Feldman, in r²SCAN+rVV10 without spin, by our plane-wave PAW DFT code. That relaxed the cell's atoms again at its volume, to 0.003 eV/Å, and found its force constants by perturbation theory, at 500 eV and Γ. They were interpolated to 4×4×4 wavevectors, with the long-ranged forces of the Born charges. A mode's diffusivity sums its couplings to the others by the heat flux, and we gave that sum's delta function a Gaussian's standard deviation of 1.5 meV, which is four spacings of the lower half of the modes. The modes have Bose–Einstein statistics, and the structure is frozen at every temperature. Anharmonicity, the long free paths of sound waves, any electrons' heat and a film's interfaces are left out.", "known_error": "It usually reads low, and it failed its check on films. For about 55 bulk oxide glasses at room temperature, it gave a median 0.8 of the measured value, and 0.65 to 1.1 for eight in ten. About a quarter of those were measured as diffusivities, which we multiplied by our own heat capacities. For 19 oxide and nitride films the median was 0.8 too, but that range was 0.5 to 1.6, and it predicted the changes between one laboratory's films no better than assuming none. In–Zn and In–Ga–Zn oxides read 0.45 to 0.75, and no oxide of Hf or Zr could be checked. Other temperatures are nearly unchecked, and the cold values can be much lower still, as Si₃N₄'s was at 100 K.", "at_300_k_w_per_m_k": 0.9, "along_x_y_and_z_at_300_k_w_per_m_k": [0.875, 1.03, 0.794], "by_temperature_w_per_m_k": {"100 K": 0.493, "150 K": 0.657, "200 K": 0.765, "250 K": 0.843, "300 K": 0.9, "400 K": 0.98, "500 K": 1.03, "600 K": 1.07}}, "dielectric_response": {"method": "Perturbation theory in r²SCAN+rVV10 by our DFT code, on a shifted 2×2×2 mesh, with the ions' part from the harmonic modes at Γ. One soft mode can dominate that part in a cell.", "known_error": "These weren't themselves checked against measurements. In 356 oxide cells both constants were a median 2% above those of a method in VASP, whose static constant erred by about 25% against measured oxides. That one was 1.6 to 1.8 times too high for five of nine films with much La or Zr, and only 0.4 to 0.6 of the four highest measured constants, those of Nb₂O₅, SrTa₂O₆, LaLuO₃ and a bismuth borate.", "electronic_dielectric_constant": 2.27, "static_dielectric_constant": 4.32, "mean_born_charges_e": {"B": 2.31, "O": -1.7, "Si": 3.32, "Zr": 4.39}}, "run_times": ["r²SCAN+rVV10 relaxation, perturbation theory with a field and Allen–Feldman sums in our DFT code (97 atoms): 415 s on 16 vCPUs (AMD EPYC)."]}